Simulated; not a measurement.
{"formula": "Mg2Mo3O8", "space_group": "P6_3mc", "property": "piezoelectric response", "method": {"name": "r²SCAN+U (U = 2.7 eV on Mo), from the Berry phases and stresses of strained cells, the Born charges and the vibrations at Γ, at 0 K", "program": "dft", "known_error": "In our tests of r²SCAN on three crystals like wurtzite, d₃₃ was 2 to 20% from the measured one, and a soft crystal's coefficients, or those whose electrons' and atoms' parts largely cancel, can be much further off."}, "notes": ["The coefficients are the independent ones of one domain, in Voigt's notation, with x along a and y in the plane of a and b. e is for a held strain, and d for a free crystal.", "The remaining notes are on the crystal's structure and ground state.", "In our tests on oxides, the gap in r²SCAN with a U missed measured ones by 0.5 eV on average, and was about as often too wide as too narrow.", "A U works against bonds between atoms of Mo or W, and favours moments in their place: in our tests with r²SCAN, it removed the pairs of MoO₂'s measured structure, and took the real La₂Mo₂O₇ from 9 to 67 meV per atom above the hull. This crystal has such bonds, so its energy above the hull is probably too high."], "caution": "Some of these results are doubtful; see the notes after them.", "values": {"largest_longitudinal_e_C_per_m2": 0.37, "largest_longitudinal_d_pC_per_N": 2.6, "largest_shear_d_pC_per_N": 6.5, "size_of_hydrostatic_d_pC_per_N": 0.5, "largest_longitudinal_g_mV_m_per_N": 25.8, "largest_thickness_coupling_k2_percent": 0.5, "largest_shear_thickness_coupling_k2_percent": 2.1, "largest_clamped_film_e31f_C_per_m2": 0.46, "largest_harvesting_figure_GPa": 2.0, "e_C_per_m2": {"e15": 0.39, "e31": 0.17, "e33": -0.01}, "d_pC_per_N": {"d15": 6.5, "d31": 0.4, "d33": -0.4}, "elastic_constants_GPa": {"C11": 359, "C12": 134, "C13": 104, "C33": 245, "C44": 60.6}}, "structure": {"cell": {"a": 5.764, "c": 9.909}, "sites": [["Mg", "2b", "1/3", "2/3", 0], ["Mg", "2b", "1/3", "2/3", 0.4347], ["Mo", "6c", 0.1456, 0.8544, 0.6964], ["O", "2a", 0, 0, 0.0532], ["O", "2b", "1/3", "2/3", 0.8021], ["O", "6c", 0.1678, 0.8322, 0.3129], ["O", "6c", 0.4873, 0.5127, 0.5801]], "relaxed_in": "r²SCAN+U (U = 2.7 eV on Mo)", "starting_structure": "a measured one from the Crystallography Open Database"}, "ground_state": {"method": "r²SCAN+U", "program": "dft", "energy_above_hull_meV_per_atom": 68, "magnetic_order": "none"}, "notes_on_the_results": {"notes": ["The longitudinal e is largest in size along any direction 55° from c, at +0.37 C/m². Of that, +0.17 comes from the electrons with the atoms held, and +0.20 from the atoms' shifts, to which the vibration at 443 cm⁻¹ (89% O and 10% Mo, by kinetic energy) gives +0.27.", "A plate's most nearly longitudinal thickness vibration has a coupling k² of up to 0.5%, with the plate's normal along any direction 46° from c. Along it, the static permittivity with the cell held is 10.3, and the stiffness against stretching is 265 GPa. A shear thickness vibration's k² is up to 2.1%, with the normal along any direction normal to c.", "In a film that its substrate holds in the plane, the transverse coefficient e₃₁,f, which is the charge on its faces for a stretch in the plane, is up to 0.46 C/m² in size, with the film's normal along any direction 58° from c. The harvesting figure e₃₁,f²/ε is up to 2.0 GPa, with the normal along any direction 54° from c, where the film's relative permittivity is 11.4.", "In size, the largest longitudinal d is 2.6 pC/N, along any direction 56° from c. The largest voltage coefficient g of a plate with electrodes on its faces, which is d over the free crystal's permittivity, both along its normal, is 25.8 mV m/N, along any direction 50° from c. The largest shear coefficient of any cut is 6.5 pC/N in size, with the field along any direction normal to c, and the shear in a plane that contains the field. The hydrostatic coefficient, which is the polarisation that an equal pressure on all sides gives, is 0.5 pC/N in size. For a field along the polar axis, in whichever sense gives the larger result, the least of the three principal strain coefficients is −0.4 pC/N. That is no further from zero than its error of 0.8 pC/N, so its sign isn't settled."]}, "run_times": {"this_property": ["r²SCAN+U DFPT Γ-point phonons, permittivity and Born charges with their ground state (26 atoms, 75 k-points, 144-point k-mesh for the field's response in a reduced basis): 24 min on 16 vCPUs (Intel Xeon).", "r²SCAN+U single point with Berry-phase polarisation, 4 runs (26 atoms, 75 k-points): 57 s to 1.7 min each on 4 vCPUs (AMD EPYC), summing to 4.7 min.", "r²SCAN+U single point with Berry-phase polarisation (26 atoms, 75 k-points): 79 s on 16 vCPUs (AMD EPYC).", "Together these used 7.0 vCPU-hours."]}}